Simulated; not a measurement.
{"formula": "NiPtAu2", "space_group": "P4mm", "property": "electric field gradients and quadrupole couplings", "method": {"name": "r²SCAN", "program": "our DFT code", "known_error": "These runs use our DFT code's usual PAW data, as the ground state did."}, "notes": ["The gradients are for atoms at rest. Vzz is the tensor's principal value of largest size. A coupling is the size of eQVzz/h, for the isotope's tabulated quadrupole moment Q (Stone, IAEA, INDC(NDS)-0833, 2021). A site's number counts its element's sites in the structure's order.", "Spin–orbit coupling is left out, which can move the gradients at and beside Pt and Au. In our tests it moved some heavy elements' by next to nothing, and Bi's in Bi₂Se₃ by over half.", "We haven't compared a gradient at Pt with measurement, so the known error doesn't cover it.", "The gradients are those of the magnetic state, whose order, uneven filling of the orbitals or slight distortion can give a site a gradient or an asymmetry that the structure's symmetry forbids. Where it makes a site's atoms differ, the largest is given. An NQR line leaves out the hyperfine field of that order, which would split it.", "The remaining notes are on the crystal's structure and ground state.", "r²SCAN can give a metal moments that are too large, or that the real one lacks, and can choose the wrong order."], "caution": "Some of these results are doubtful; see the notes after them.", "structure": {"cell": {"a": 2.818, "c": 7.71}, "sites": [["Ni", "1a", 0, 0, 0], ["Pt", "1b", 0.5, 0.5, 0.2095], ["Au", "1a", 0, 0, 0.4823], ["Au", "1b", 0.5, 0.5, 0.7669]], "relaxed_in": "r²SCAN", "starting_structure": "a calculated one from the Alexandria database"}, "values": {"sites": {"Ni": {"Vzz_1e21_V_per_m2": 4.34, "asymmetry": 0.0, "isotope": "61Ni", "quadrupole_coupling_size_MHz": 17.0, "highest_NQR_line_MHz": 8.5}, "Pt": {"Vzz_1e21_V_per_m2": 1.33, "asymmetry": 0.0}, "Au1": {"Vzz_1e21_V_per_m2": 1.25, "asymmetry": 0.0, "Vzz_axis": "along c", "isotope": "197Au", "quadrupole_coupling_size_MHz": 16.6, "highest_NQR_line_MHz": 8.28}, "Au2": {"Vzz_1e21_V_per_m2": 2.24, "asymmetry": 0.0, "Vzz_axis": "along c", "isotope": "197Au", "quadrupole_coupling_size_MHz": 29.6, "highest_NQR_line_MHz": 14.8}}}, "ground_state": {"method": "r²SCAN", "program": "our DFT code", "energy_above_hull_meV_per_atom": 69, "magnetic_order": "antiferromagnetic", "kind_of_order_is_decided_in_this_method": false}, "notes_on_the_results": {"notes": ["By Löwdin's projections in our DFT code, Au1's d orbitals hold 9.75 electrons, and dxy + dx²−y² − (dxz + dyz)/2 − dz² is 0.00, with z along the axis of Vzz; Au2's d orbitals hold 9.74 electrons, and dxy + dx²−y² − (dxz + dyz)/2 − dz² is −0.01, with z along the axis of Vzz. These counts move charge from anions to cations, so they compare only between sites with like neighbours, and to about 0.03 electron. A positive imbalance makes Vzz more positive, but uneven p orbitals, which aren't counted, often outweigh it.", "The gradient at Pt is what is left of large parts that cancel.", "The gradient at Au1 and Au2 is less sure than the known error says. Those of linear gold(I) were 11 to 38% too small, and those of square-planar gold(III) up to 1.9 mm/s off, most of all where the measured one is near zero.", "The gradient at Ni is less sure than the known error says. In our repeats of gradients over 0.3 × 10²¹ V/m² that passed our other checks, our DFT code's and VASP's sizes differed by over a quarter at 17 of 48 sites of Ni, against 4% of the sites of most other elements.", "At Ni and Pt, a coarser mesh of k-points may change the gradient by up to a quarter, or by 0.04 × 10²¹ V/m² where it is small.", "The remaining notes are on the crystal's structure and ground state.", "The magnetic order is undecided, since the lowest states are too close to rank with confidence."]}, "run_times": {"this_property": ["Our DFT code, r²SCAN single point with electric field gradients (8 atoms, 3,528 k-points, spin-polarised): 43 s on 16 vCPUs (AMD EPYC).", "Our DFT code, r²SCAN single point with electric field gradients on a coarser k-mesh as a check (8 atoms, 1,536 k-points, spin-polarised): 5.1 min on 4 vCPUs (Intel Xeon).", "Our DFT code, r²SCAN single point (8 atoms, 1,728 k-points, spin-polarised): 93 s on 16 vCPUs (AMD EPYC).", "Together these used 57 vCPU-minutes."]}}